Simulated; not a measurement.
{"formula": "NaI", "space_group": "Fm-3m", "property": "relaxed structure and ground state", "method": {"name": "r²SCAN+D3", "program": "dft", "in_general": "The crystal is relaxed with density functional theory in a plane-wave PAW code, using r²SCAN+D3, with spin. That is r²SCAN, a meta-GGA functional, with the D3(BJ) correction for dispersion forces. DFT starts from a learned potential's guess (PET-MAD or PET-OMat) where that lies near the starting structure, and from the starting structure too where the guess goes far. A few collinear magnetic orders are tried wherever a moment survives, and the relaxation keeps the starting symmetry unless such an order lowers it. All this is at 0 K, for perfectly ordered crystals, without zero-point energy, spin–orbit coupling or a Hubbard U. D3 adds an attraction between pairs of atoms, whose strength goes by their elements and their numbers of neighbours. It is used with Becke–Johnson damping and without its three-body term. D4 has one, but its pair terms differ too, since they depend on charges and have other fitted numbers. In the binding between layers, chains or molecules, that difference outweighed the triples in about half of 38 crystals that we compared. For some elements the pairs' strength can change abruptly with the number of neighbours, which put steps of up to 75 meV per atom in the energies of their measured crystals as we scaled the cells. Such steps turned up with Cr, Mn, Fe, Co, Ni, Ge, Mo, Tc, Ru, Pd, In, Sn, W, Re, Tl and Pb, though seldom with some of them.", "caveats": ["Spin–orbit coupling, which is left out, may narrow this gap. In our tests on 207 iodides, pooled over methods from PBE and r²SCAN to hybrids and G₀W₀, it took 0.2 eV off the gap in the median, and up to 0.5."]}, "structure": {"cell": {"a": 6.39}, "sites": [["Na", "4a", 0, 0, 0], ["I", "4b", 0.5, 0.5, 0.5]], "relaxed_in": "r²SCAN+D3", "starting_structure": "a measured one from the Crystallography Open Database", "before_relaxation": {"space_group": "Fm-3m", "cell": {"a": 6.473}, "sites": [["Na", "4a", 0, 0, 0], ["I", "4b", 0.5, 0.5, 0.5]]}}, "values": {"volume_Å3_per_atom": 32.62, "density_g_per_cm3": 3.82, "formation_energy_eV_per_atom": -1.498, "band_gap_eV": 4.55, "least_direct_gap_eV": 4.55, "magnetic_order": "none"}, "measured": ["Measured at an unlisted temperature: a = 6.473 Å (Wyckoff, Crystal Structures, volume 1, 1963; COD 9008681). The relaxed volume is 3.8% smaller."], "notes_on_the_results": {"notes": ["Relaxed NaI: space group Fm-3m, 2 atoms in the primitive cell, 32.62 Å³ per atom, 3.82 g/cm³", "Neighbours: Na has 6 I at 3.20 Å [NaI₆ octahedron]. I has 6 Na at 3.20 Å.", "Formation energy: −1.498 eV per atom, from bcc Na (space group Im-3m) and solid I₂ (space group Cmce).", "Magnetism: no moments survive from a start with parallel spins.", "Band gap (r²SCAN+D3): 4.55 eV, direct, at Γ. Spin–orbit coupling, which is left out, may narrow this gap. In our tests on 207 iodides, pooled over methods from PBE and r²SCAN to hybrids and G₀W₀, it took 0.2 eV off the gap in the median, and up to 0.5."]}, "run_times": {"this_calculation": ["r²SCAN+D3 single point, 2 runs (2 atoms): 1 s (8×8×8 k-mesh) and 7 s (5×5×5 k-mesh, spin-polarised) on 4 vCPUs (Intel Xeon).", "r²SCAN+D3 relaxation (2 atoms, 5×5×5 k-mesh, 4 steps): 4 s on 4 vCPUs (Intel Xeon).", "r²SCAN+D3 single point with band energies, 2 runs (2 atoms, 5×5×5 k-mesh): 1 s (bands at 2 k-points) and 8 s (bands at 47 k-points) on 4 vCPUs (Intel Xeon).", "s-dftd3, D3 dispersion energies at several volumes (2 atoms): 1 s on 4 vCPUs (AMD EPYC).", "Together these used 88 vCPU-seconds."]}}